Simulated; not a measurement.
{"formula": "Ag3HfF8", "space_group": "Pm-3m", "property": "electric field gradients and quadrupole couplings", "method": {"name": "r²SCAN", "program": "dft", "known_error": "In our tests on 74 crystals, none a known magnet or with a U, 83 quadrupole couplings lay typically 10% from the measured ones, but small ones can be far off, and in four salts with nearly degenerate d orbitals Fe's Mössbauer splittings were mostly 1.6 to 3 times too large."}, "notes": ["The gradients are for atoms at rest. Vzz is the tensor's principal value of largest size.", "Spin–orbit coupling is left out, which can move the gradients at and beside Hf. In our tests it moved some heavy elements' by next to nothing, and Bi's in Bi₂Se₃ by over half.", "The gradients are those of the magnetic state, whose order, uneven filling of the orbitals or slight distortion can give a site a gradient or an asymmetry that the structure's symmetry forbids. Where it makes a site's atoms differ, the largest is given.", "The remaining notes are on the crystal's structure and ground state.", "Without a U, r²SCAN can turn an insulating oxide or halide with moments into a metal.", "r²SCAN can give a metal moments that are too large, or that the real one lacks, and can choose the wrong order."], "caution": "Some of these results are doubtful; see the notes after them.", "values": {"sites": {"Ag": {"Vzz_1e21_V_per_m2": -8.35, "asymmetry": 0.0, "Vzz_axis": "along ⟨100⟩"}, "Hf": {"Vzz_1e21_V_per_m2": 0.0}, "F": {"Vzz_1e21_V_per_m2": 4.18, "asymmetry": 0.0}}}, "structure": {"cell": {"a": 5.439}, "sites": [["Ag", "3c", 0, 0.5, 0.5], ["Hf", "1a", 0, 0, 0], ["F", "8g", 0.2258, 0.2258, 0.2258]], "relaxed_in": "r²SCAN", "starting_structure": "a calculated one from the Alexandria database"}, "ground_state": {"method": "r²SCAN", "program": "dft", "energy_above_hull_meV_per_atom": 63, "magnetic_order": "ferromagnetic"}, "notes_on_the_results": {"notes": ["Among the atoms of Ag, Vzz lies along 3 different directions.", "By Löwdin's projections, Ag's d orbitals hold 9.73 electrons, and dxy + dx²−y² − (dxz + dyz)/2 − dz² is −0.22, with z along the axis of Vzz. These counts move charge from anions to cations, so they compare only between sites with like neighbours, and to about 0.03 electron. A positive imbalance makes Vzz more positive, but uneven p orbitals, which aren't counted, often outweigh it.", "At F, a coarser mesh of k-points may change the gradient by up to a quarter, or by 0.04 × 10²¹ V/m² where it is small.", "The remaining notes are on the crystal's structure and ground state.", "The Ag ions lie on a symmetry axis and, by a rough count from the net moment, may have their d level partly filled. Uniform strains that split it led to no clearly lower state, but no run started from a Jahn–Teller distortion that alternates from ion to ion. So r²SCAN could have missed a gap that needs such a distortion, or an order of the orbitals or charges.", "The ground state's Fermi level lies about 0.1 eV below a gap of about 3.1 eV, with 1 hole between them for every 12 atoms."]}, "run_times": {"this_property": ["r²SCAN single point with electric field gradients (12 atoms, 1,372 k-points, spin-polarised): 22 s on 16 vCPUs (AMD EPYC).", "r²SCAN single point with electric field gradients (12 atoms, 9×9×9 k-mesh, spin-polarised): 41 s on 4 vCPUs (AMD EPYC).", "r²SCAN single point (12 atoms, 9×9×9 k-mesh, spin-polarised): 49 s on 4 vCPUs (AMD EPYC).", "Together these used 12 vCPU-minutes."]}}